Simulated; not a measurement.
{"formula": "Ag2CoGaF7", "space_group": "Imma", "property": "band gap and magnetic moments under pressure", "method": {"name": "r²SCAN+U (U = 2.3 eV on Co), from cells of slightly less and more volume with the shape and atoms relaxed, at 0 K", "program": "dft", "known_error": "In our tests of r²SCAN on nine mostly stiff crystals without moments, the gap's dE/d ln V was on average 1.0 eV from the measured one and its dE/dP 7 meV per GPa, though a soft crystal's error per GPa can be many times that, and those tests say nothing of a magnet's slopes."}, "notes": ["The remaining notes are on the crystal's structure and ground state.", "In our tests on five chlorides and bromides, the gap in r²SCAN with a U was up to 1.5 eV too narrow. We have tested no fluoride, whose gap may be several eV too narrow.", "r²SCAN+U can choose the wrong magnetic order, or give one to a crystal that really has none."], "caution": "Some of these results are doubtful; see the notes after them.", "values": {"gap_slope_with_pressure_meV_per_GPa": -0.8, "gap_slope_with_log_volume_eV": 0.06, "least_direct_gap_slope_with_log_volume_eV": 0.06, "log_moment_slope_with_log_volume": 0.0, "hydrostatic_bulk_modulus_GPa": 82.6}, "structure": {"cell": {"a": 7.3, "b": 10.249, "c": 7.751}, "sites": [["Ag", "4a", 0, 0, 0], ["Ag", "4c", 0.25, 0.25, 0.25], ["Co", "4d", 0.25, 0.25, 0.75], ["Ga", "4b", 0, 0, 0.5], ["F", "4e", 0, 0.25, 0.8539], ["F", "8h", 0, 0.0867, 0.2812], ["F", "16j", 0.1879, 0.1155, 0.5651]], "relaxed_in": "r²SCAN+U (U = 2.3 eV on Co)", "starting_structure": "a calculated one from the Materials Cloud three-dimensional crystals database, as copied in the data set Massive Atomic Diversity"}, "ground_state": {"method": "r²SCAN+U", "program": "dft", "energy_above_hull_meV_per_atom": 9, "band_gap_eV": 1.88, "magnetic_order": "antiferromagnetic"}, "notes_on_the_results": {"notes": ["With 2% less and more volume (steps of 0.02 in ln V), and the shape and atoms relaxed, in the same magnetic order, the pressure changes by +1.73 and −1.57 GPa, which is a bulk modulus of 82.6 GPa. Each 1% of volume changes a by 0.29%, b by 0.31% and c by 0.40%.", "The r²SCAN+U gap changes by −2 meV when squeezed and by +1 meV when stretched, so dE/d ln V is 0.06 eV and dE/dP is −0.8 meV per GPa.", "The gap stays direct, so the least direct gap has nearly the same slope.", "The integral of the spin density's size, which is 0.27 μB per atom, changes by +0.01% when squeezed and by −0.01% when stretched, so d ln m/d ln V is 0.00.", "Its elastic constants didn't settle whether the structure is mechanically stable, and these results are for it with its symmetry kept.", "A slope of under 1 eV in the volume is within the method's error, so even its sign is unsure."]}, "run_times": {"this_property": ["r²SCAN+U relaxation in a fixed cell, 6 runs (22 atoms, 5×5×5 k-mesh, spin-polarised): from 26 s (2 steps) to 62 s (4 steps) on 16 vCPUs (AMD EPYC), summing to 4.5 min.", "r²SCAN+U single point with band energies, 3 runs (22 atoms, 5×5×5 k-mesh, bands at 24 k-points, spin-polarised): 29 to 33 s each on 16 vCPUs (AMD EPYC), summing to 93 s.", "Together these used 97 vCPU-minutes."]}}